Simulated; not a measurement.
{"formula": "Co5In", "space_group": "Cmmm", "property": "orbital make-up of the electronic states", "method": {"name": "r²SCAN, with Löwdin's projections of the states", "program": "our DFT code", "known_error": "In our tests on 61 crystals, our DFT code and VASP agreed within 0.05 eV on a centre and 1 point on a share nine times in ten, but another choice of orbitals often changes a share by 10 to 60% of itself, and typically moves a centre by 0.1 eV, or by 0.3 for an early metal's d and 0.7 for a metal's p."}, "notes": ["Our DFT code projects the states on free atoms' orbitals, made orthogonal by Löwdin's method, and our own script averages over energy, so counts and shares are approximate.", "A shell's centre is the mean energy of the middle 80% of its filled states, over all its element's atoms, and its marks are the means around their 10% and 90% points. Its count includes its share of the bonds, so a formally empty shell has one too.", "Energies are from the Fermi level, and states are counted down to −12 eV, or −17 for In 5s and In 5p. A shell may have gaps between its marks, so its centre is a mean and needn't be a level. Weight in a distant band can pull a mark far out, and the centre too.", "Densities of states are of both spins, and are converged to about 5%, except beside narrow peaks and in dips. Those at the Fermi level are averaged over about 0.1 eV, so beside a steep edge they take in its tail.", "The rest of the states lies in shells that aren't named, such as most elements' outer s, or in no orbital, as between the atoms. Most metals' empty p shells aren't projected on, so their neighbours' counts and shares take in part of that weight.", "These states are calculated without spin–orbit coupling, which would split In 5p.", "The remaining notes are on the crystal's structure and ground state.", "r²SCAN puts the magnetic metals Cr, Fe and Co too low in energy beside many of their compounds, so one that has been made can seem unstable, most of all where that element is among its competing phases.", "r²SCAN can give a metal moments that are too large, or that the real one lacks, and can choose the wrong order."], "caution": "The crystal's structure or ground state is in some doubt; see the notes after the results.", "values": {"filled_shells": {"Co 3d": {"electrons_per_atom": 7.7, "centre_eV": -3.08, "lower_mark_eV": -4.9, "upper_mark_eV": -1.2}, "In 5s": {"electrons_per_atom": 1.3, "centre_eV": -7.24, "lower_mark_eV": -9.5, "upper_mark_eV": -2.7}, "In 5p": {"electrons_per_atom": 2.9, "centre_eV": -4.12, "lower_mark_eV": -7.1, "upper_mark_eV": -1.2}}, "states_at_the_fermi_level_per_eV_per_atom": 0.85, "mean_states_per_eV_per_atom_in_ranges_from_the_fermi_level": {"−1.5 to 0 eV": 0.64, "−0.3 to 0 eV": 0.73, "0 to 0.3 eV": 1.07, "0 to 1.5 eV": 1.11}, "shares_at_the_fermi_level_percent": {"Co 3d": 87, "In 5p": 5, "In 5s": 1, "the rest": 7}, "states_at_the_fermi_level_per_eV_per_atom_of_its_element": {"Co 3d": 0.89, "In 5s": 0.044, "In 5p": 0.24}}, "structure": {"cell": {"a": 4.058, "b": 9.183, "c": 4.048}, "sites": [["Co", "2a", 0, 0, 0], ["Co", "4i", 0, 0.3172, 0], ["Co", "4j", 0, 0.1799, 0.5], ["In", "2c", 0.5, 0, 0.5]], "relaxed_in": "r²SCAN", "starting_structure": "a calculated one from the Alexandria database"}, "ground_state": {"method": "r²SCAN", "program": "our DFT code", "energy_above_hull_meV_per_atom": 138, "magnetic_order": "ferromagnetic"}, "notes_on_the_results": {"notes": ["Within 1.5 eV of the Fermi level the density of states, per eV and atom and averaged over about 0.1 eV, is highest (1.67) at +0.50 eV. It stays above half of that from −0.03 to +1.13 eV. Within 1.5 eV of the Fermi level it is lowest (0.40) at the upper end of that range.", "The remaining notes are on the crystal's structure and ground state.", "The crystal's relaxation moved far from the starting structure."]}, "run_times": {"this_property": ["Our DFT code, r²SCAN single point with density of states (6 atoms, 900 k-points, 5,184-point k-mesh for the density of states, spin-polarised): 58 s on 16 vCPUs (Intel Xeon)."]}}